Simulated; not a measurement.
{"formula": "LaOCl", "space_group": "P4/nmm", "property": "Bader charges", "method": {"name": "r²SCAN, with Bader's analysis of the density", "program": "our DFT code", "known_error": "In our tests on over 100 crystals, our DFT code's and VASP's mean charges of an element differed by 0.01 e in the median, and by about 0.3 e at most, in perchlorates, where our DFT code's match a calculation with all the electrons."}, "notes": ["A Bader charge is not an oxidation state: in a salt it's usually smaller, and in an alloy it also counts how the atoms share the space.", "Our own script averages the atoms' charges, and gives any maximum of the density on a bond between two like atoms of a non-metal or metalloid to those atoms.", "The remaining notes are on the crystal's structure and ground state.", "The gap in r²SCAN is typically 20 to 30% too narrow, by our tests."], "structure": {"origin_choice": 2, "cell": {"a": 4.119, "c": 6.947}, "sites": [["La", "2c", 0.25, 0.25, 0.1744], ["O", "2a", 0.75, 0.25, 0], ["Cl", "2c", 0.25, 0.25, 0.6317]], "relaxed_in": "r²SCAN", "starting_structure": "a measured one from the Crystallography Open Database"}, "values": {"mean_charges_e": {"La": 2.13, "O": -1.34, "Cl": -0.79}, "mean_basin_volumes_Å3": {"La": 19.1, "O": 12.9, "Cl": 27.0}}, "ground_state": {"method": "r²SCAN", "program": "our DFT code", "energy_above_hull_meV_per_atom": 0, "magnetic_order": "none"}, "run_times": {"this_property": ["Our DFT code, r²SCAN single point with Bader charges (6 atoms, 384 k-points): 8 s on 4 vCPUs (AMD EPYC)."]}}